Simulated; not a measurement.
{"formula": "Y4N3S", "space_group": "P6_3/mmc", "property": "electric field gradients and quadrupole couplings", "method": {"name": "r²SCAN", "program": "dft", "known_error": "In our tests on 74 crystals, 83 quadrupole couplings of various elements lay typically 10% from the measured ones, and within 25% four times in five, though small ones can be far off."}, "notes": ["The gradients are for atoms at rest. Vzz is the tensor's principal value of largest size. A coupling is the size of eQVzz/h, for the isotope's tabulated quadrupole moment Q (Stone, IAEA, INDC(NDS)-0833, 2021). A site's number counts its element's sites in the structure's order."], "caution": "Some of these results are doubtful; see the notes after them.", "structure": {"cell": {"a": 3.538, "c": 23.94}, "sites": [["Y", "4e", 0, 0, 0.1701], ["Y", "4f", "1/3", "2/3", 0.0564], ["N", "2a", 0, 0, 0], ["N", "4f", "1/3", "2/3", 0.6203], ["S", "2c", "1/3", "2/3", 0.25]], "relaxed_in": "r²SCAN", "starting_structure": "a calculated one from the Open Quantum Materials Database"}, "values": {"sites": {"Y1": {"Vzz_1e21_V_per_m2": 1.0, "asymmetry": 0.0}, "Y2": {"Vzz_1e21_V_per_m2": 0.87, "asymmetry": 0.0}, "N1": {"Vzz_1e21_V_per_m2": 0.52, "asymmetry": 0.0, "Vzz_axis": "along c", "isotope": "14N", "quadrupole_coupling_size_MHz": 0.255, "highest_NQR_line_MHz": 0.191}, "N2": {"Vzz_1e21_V_per_m2": 0.43, "asymmetry": 0.0, "Vzz_axis": "along c", "isotope": "14N", "quadrupole_coupling_size_MHz": 0.211, "highest_NQR_line_MHz": 0.158}, "S": {"Vzz_1e21_V_per_m2": 2.98, "asymmetry": 0.0, "isotope": "33S", "quadrupole_coupling_size_MHz": 5.0, "highest_NQR_line_MHz": 2.5}}}, "ground_state": {"method": "r²SCAN", "program": "dft", "energy_above_hull_meV_per_atom": 7, "magnetic_order": "none"}, "notes_on_the_results": {"notes": ["By Löwdin's projections, N1's p orbital along the axis of Vzz holds 1.41 electrons, and the two across it 1.43 each on average; N2's p orbital along the axis of Vzz holds 1.41 electrons, and the two across it 1.42 each on average. These counts move charge from anions to cations, so they compare only between sites with like neighbours, and to about 0.03 electron. In our tests an imbalance of under 0.2 electron followed the gradient poorly.", "At Y1, Y2 and S, a coarser mesh of k-points may change the gradient by up to a quarter, or by 0.04 × 10²¹ V/m² where it is small.", "The remaining notes are on the crystal's structure and ground state.", "Another structure of this formula, one from Alexandria in space group R-3m, lies 6 meV per atom below the crystal."]}, "run_times": {"this_property": ["r²SCAN single point with electric field gradients, 2 runs (16 atoms): 7 s (588 k-points) and 9 s (972 k-points) on 16 vCPUs (AMD EPYC).", "r²SCAN single point (16 atoms, 588 k-points): 8 s on 16 vCPUs (AMD EPYC).", "Together these used 6.4 vCPU-minutes."]}}